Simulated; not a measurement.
{"formula": "Y3NiSn7", "space_group": "Amm2", "property": "optical response and colour of a metal", "method": {"name": "r²SCAN", "program": "dft", "known_error": "In our tests on 21 metals, its reflectance near 633 nm missed the measured one by 4 percentage points in the median, but by 19 to 28 in copper, TiN and AuAl₂, and in an earlier test by 38 in VN."}, "notes": ["The spectrum is that of independent particles, without local fields or spin–orbit coupling. The free electrons' damping isn't calculated, but taken as 0.1 eV. The transitions between bands are smeared by 0.1 eV, and their lifetimes, which would smooth peaks and dips, are left out.", "A reflectance is a flat surface's at normal incidence, and the colour is that of its mirror reflection in daylight. They and ε are means over polarisations. The film is free-standing and has that mean ε, and the sunlight is AM1.5G. The sphere is far smaller than the wavelength, and a value for a range is a mean over photon energy.", "The lowest plasmon is taken as the first energy at which ε₁ rises through zero with an ε₂ under 2, or under 5 if that zero is sharp. The strongest peak of energy loss can lie far higher. Over 8 eV ε₁ often grazes zero, so the plasmon can be many eV wide, and another zero could have counted. Its energy hasn't been tested against measurement."], "values": {"unscreened_plasma_energy_of_free_electrons_eV": 3.43, "least_unscreened_plasma_energy_over_polarisations_eV": 2.67, "polarisation_of_plasmon_and_onset": "along b", "lowest_plasmon_eV": 13.91, "interband_onset_eV": null, "reflectance_percent": {"450 nm": 60, "550 nm": 60, "633 nm": 62, "650 nm": 62}, "permittivity_at_633_nm": {"ε1": -5.8, "ε2": 24}, "interband_ε2": {"0.5 eV": 98, "0.75 eV": 59, "1 eV": 44, "1.25 eV": 40, "1.5 eV": 32, "2 eV": 23, "3 eV": 16, "5 eV": 6.9}, "plasmonic_quality_−ε1/ε2_at_633_nm": 0.24, "colour_CIELAB": {"L*": 82, "a*": 0, "b*": 1, "C*": 1}, "sunlight_absorbed_by_an_opaque_piece_percent": 35, "daylight_through_a_10_nm_film_percent": 19, "width_of_hyperbolic_range_eV": 0.0, "absorption_of_a_small_sphere_in_water_um2_per_um3": {"400 to 700 nm": 13, "700 to 1350 nm": 3.9}, "mean_interband_ε2_from_800_to_2500_nm": 50}, "structure": {"cell": {"a": 4.49, "b": 4.466, "c": 26.874}, "sites": [["Y", "2a", 0, 0, 0], ["Y", "2a", 0, 0, 0.372], ["Y", "2b", 0.5, 0, 0.6861], ["Ni", "2b", 0.5, 0, 0.5559], ["Sn", "2a", 0, 0, 0.1877], ["Sn", "2a", 0, 0, 0.5961], ["Sn", "2a", 0, 0, 0.7811], ["Sn", "2b", 0.5, 0, 0.0961], ["Sn", "2b", 0.5, 0, 0.2815], ["Sn", "2b", 0.5, 0, 0.4646], ["Sn", "2b", 0.5, 0, 0.8945]], "relaxed_in": "r²SCAN", "starting_structure": "a guess, made by putting other elements into another crystal's structure, and relaxing or resizing it with learned potentials"}, "ground_state": {"method": "r²SCAN", "program": "dft", "energy_above_hull_meV_per_atom": 43, "magnetic_order": "none"}, "notes_on_the_results": {"notes": ["The free electrons' plasma energy is 3.43 eV (3.6 along a, 3.9 along b and 2.7 along c). The plasmon is given for light polarised along b, where the crystal conducts best. With the transitions between bands, the lowest plasmon lies at 13.91 eV, where that polarisation's ε₁ rises through zero and ε₂, with the free electrons' part, is 0.23.", "For light polarised along b, the ε₂ of the transitions between bands is already over 1 at 0.3 eV, the lowest energy that is looked at, so no onset is given. A clear window, in which it stays under 1 just above the plasmon, is looked for only where the plasmon lies under 5 eV.", "At 633 nm, depending on the polarisation, it reflects 64% along a, 59% along b and 62% along c, a contrast of 5 points.", "The absorption of a small sphere of it in water has no strong, clear peak between 0.5 and 5 eV, but rises to 74 μm² per μm³ by 5 eV. The sphere's plasmon needs ε₁ near −3.5 and a small ε₂.", "From 0.64 eV to 1.36 eV, ε₁ is negative for one polarisation and positive for another. But to count as hyperbolic it has to be larger in size than ε₂ in both, and no such range is 0.05 eV wide. Within that stretch it comes nearest at 1.20 eV, where ε is −14 + 43i along a, −16 + 37i along b and 7.4 + 44i along c."]}, "run_times": {"this_property": ["r²SCAN single point with independent-particle optics (11 atoms, 240 k-points, 170 bands, k·p interpolation between the k-points): 2.6 min on 4 vCPUs (AMD EPYC)."]}}